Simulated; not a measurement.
{"formula": "Li2TlAlO4", "space_group": "I-42m", "property": "effective masses", "method": {"name": "r²SCAN without spin–orbit coupling or phonons, as the bare bands' conductivity masses, averaged over each edge's carriers at 300 K", "program": "The DFT code and BoltzTraP2 26.3.1", "known_error": "We have no test on bands as narrow as its holes', whose masses depend strongly on the functional, and whose real carriers often hop as small polarons, while in our tests the electrons' masses of 12 semiconductors were 8% off HSE06's."}, "notes": ["A carrier's mass is the harmonic mean over directions.", "The distance to the next band is the least at one k-point, among the states within 0.1 eV of the edge.", "Coordinates of k are in the reciprocal axes of the conventional cell.", "The remaining notes are on the crystal's structure and ground state.", "The gap in r²SCAN is typically 20 to 30% too narrow, by our tests."], "values": {"electron_mass_mₑ": 0.36, "electron_masses_by_direction_mₑ": {"in the ab plane": 0.34, "along c": 0.41}, "electron_density_of_states_mass_mₑ": 0.35, "effective_density_of_conduction_states_at_300_K_per_cm3": 5.3e+18, "conduction_bottom_at": "Γ", "distance_to_the_next_conduction_band_eV": 4.46, "hole_mass_mₑ": 3.1, "hole_masses_by_direction_mₑ": {"in the ab plane": 2.5, "along c": 6.0}, "hole_density_of_states_mass_mₑ": 7.6, "effective_density_of_valence_states_at_300_K_per_cm3": 5.3e+20, "valence_top_at": "near k = (0.58, 0, 0)", "distance_to_the_next_valence_band_eV": 0.15}, "structure": {"cell": {"a": 4.655, "c": 8.484}, "sites": [["Li", "4d", 0, 0.5, 0.25], ["Tl", "2a", 0, 0, 0], ["Al", "2b", 0, 0, 0.5], ["O", "8i", 0.2148, 0.2148, 0.3743]], "relaxed_in": "r²SCAN", "starting_structure": "a calculated one from the Alexandria database"}, "ground_state": {"method": "r²SCAN", "program": "dft", "energy_above_hull_meV_per_atom": 37, "magnetic_order": "none"}, "run_times": {"this_property": ["r²SCAN single point with band energies, 7 runs (8 atoms, 5×5×5 k-mesh): from 6 s (bands at 29 k-points) to 36 s (bands at 320 k-points) on 4 vCPUs (Intel Xeon), summing to 1.9 min.", "BoltzTraP2, band interpolation and Boltzmann transport (8 atoms, 4 bands, 575 irreducible k-points): 30 s on 4 vCPUs (AMD EPYC).", "Together these used 9.5 vCPU-minutes."]}}